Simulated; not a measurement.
{"formula": "FeRh3Pt12", "space_group": "P4/mmm", "property": "orbital make-up of the electronic states", "method": {"name": "r²SCAN, with Löwdin's projections of the states", "program": "our DFT code", "known_error": "In our tests on 61 crystals, our DFT code and VASP agreed within 0.05 eV on a centre and 1 point on a share nine times in ten, but another choice of orbitals often changes a share by 10 to 60% of itself, and typically moves a centre by 0.1 eV, or by 0.3 for an early metal's d and 0.7 for a metal's p."}, "notes": ["Our DFT code projects the states on free atoms' orbitals, made orthogonal by Löwdin's method, and our own script averages over energy, so counts and shares are approximate.", "A shell's centre is the mean energy of the middle 80% of its filled states, over all its element's atoms, and its marks are the means around their 10% and 90% points. Its count includes its share of the bonds, so a formally empty shell has one too.", "Energies are from the Fermi level, and states are counted down to −12 eV. A shell may have gaps between its marks, so its centre is a mean and needn't be a level. Weight in a distant band can pull a mark far out, and the centre too.", "Densities of states are of both spins, and are converged to about 5%, except beside narrow peaks and in dips. Those at the Fermi level are averaged over about 0.1 eV, so beside a steep edge they take in its tail.", "The rest of the states lies in shells that aren't named, such as most elements' outer s, or in no orbital, as between the atoms. Most metals' empty p shells aren't projected on, so their neighbours' counts and shares take in part of that weight.", "These states are calculated without spin–orbit coupling, which would split Pt 5d.", "The remaining notes are on the crystal's structure and ground state.", "r²SCAN puts the magnetic metals Cr, Fe and Co too low in energy beside many of their compounds, so one that has been made can seem unstable, most of all where that element is among its competing phases.", "r²SCAN can give a metal moments that are too large, or that the real one lacks, and can choose the wrong order."], "caution": "The crystal's structure or ground state is in some doubt; see the notes after the results.", "structure": {"cell": {"a": 3.905, "c": 15.616}, "sites": [["Fe", "1a", 0, 0, 0], ["Rh", "1b", 0, 0, 0.5], ["Rh", "2g", 0, 0, 0.2514], ["Pt", "1c", 0.5, 0.5, 0], ["Pt", "1d", 0.5, 0.5, 0.5], ["Pt", "2h", 0.5, 0.5, 0.248], ["Pt", "4i", 0, 0.5, 0.122], ["Pt", "4i", 0, 0.5, 0.3747]], "relaxed_in": "r²SCAN", "starting_structure": "a calculated one from the Alexandria database"}, "values": {"filled_shells": {"Fe 3d": {"electrons_per_atom": 6.4, "centre_eV": -4.08, "lower_mark_eV": -6.2, "upper_mark_eV": -1.3}, "Rh 4d": {"electrons_per_atom": 8.2, "centre_eV": -2.57, "lower_mark_eV": -5.7, "upper_mark_eV": -0.4}, "Pt 5d": {"electrons_per_atom": 8.9, "centre_eV": -3.64, "lower_mark_eV": -6.2, "upper_mark_eV": -0.9}}, "states_at_the_fermi_level_per_eV_per_atom": 1.17, "mean_states_per_eV_per_atom_in_ranges_from_the_fermi_level": {"−1.5 to 0 eV": 1.19, "−0.3 to 0 eV": 1.31, "0 to 0.3 eV": 1.17, "0 to 1.5 eV": 0.75}, "shares_at_the_fermi_level_percent": {"Pt 5d": 63, "Rh 4d": 28, "Fe 3d": 3, "the rest": 5}, "states_at_the_fermi_level_per_eV_per_atom_of_its_element": {"Fe 3d": 0.58, "Rh 4d": 1.77, "Pt 5d": 0.99}}, "ground_state": {"method": "r²SCAN", "program": "our DFT code", "energy_above_hull_meV_per_atom": 21, "magnetic_order": "ferromagnetic"}, "notes_on_the_results": {"notes": ["Within 1.5 eV of the Fermi level the density of states, per eV and atom and averaged over about 0.1 eV, is highest (1.34) at −0.25 eV. Within 1.5 eV of the Fermi level it is lowest (0.29) at the upper end of that range.", "The remaining notes are on the crystal's structure and ground state.", "The ground state leaves out spin–orbit coupling, which is strong on Rh, and can change or remove the moments, and with them the order and any gap.", "A further run with spin–orbit coupling ended with markedly other moments than the ground state's, which may or may not be the coupling's doing."]}, "run_times": {"this_property": ["Our DFT code, r²SCAN single point with density of states, 2 runs (16 atoms, 1,445-point k-mesh for the density of states, spin-polarised): 2.4 min (243 k-points) and 4.9 min (784 k-points) on 16 vCPUs (Intel Xeon)."]}}